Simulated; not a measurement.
{"formula": "Sb8Se3S9", "space_group": "P-1", "property": "point defect", "of": {"defect": "interstitial Se"}, "method": {"name": "HSE06 supercell at one k-point, with the atoms held where r²SCAN+rVV10 left them after a search in PBEsol, and corrected for its size", "program": "VASP 6.6.1, with our DFT code for the band gap and the permittivities, and pydefect 0.10.1 for the correction", "known_error": "This sort of defect wasn't checked systematically, but donors' levels deeper than 0.1 eV were 0.3 eV from measured ones on average, and anion vacancies' 0.5 eV."}, "notes": ["Charges from +4 to −2 were calculated, in a supercell of 80 atoms whose images lie 12.2 Å apart. There, at one mean-value k-point, away from Γ, VASP relaxed 33 defect structures with PBEsol, and then, with r²SCAN+rVV10, the best at each charge that the defect held. A relaxation stops, often at its first step in the second functional, once it is predicted to gain under 4 meV more in the first or 8 meV in the second, and that gain is counted. One that runs out of steps may have up to 50 meV left. The size correction (after Kumagai and Oba) uses a static permittivity of 12 to 106 by axis.", "The search stops at a charge of +4, though the defect has more electrons to lose. So a level may be missing where the Fermi level is low.", "Only its likeliest places were calculated, so a lower one may have been missed. Only the nearest neighbours are listed, so longer bonds may be left out.", "The remaining notes are on the crystal's structure and ground state.", "The gap in r²SCAN+rVV10 is typically 20 to 30% too narrow, by our tests."], "structure": {"cell": {"a": 7.746, "b": 11.295, "c": 12.222, "alpha": 90.31, "beta": 108.35, "gamma": 90}, "sites": [["Sb", "2i", 0.0511, 0.4671, 0.3536], ["Sb", "2i", 0.113, 0.3342, 0.9701], ["Sb", "2i", 0.1396, 0.8228, 0.5312], ["Sb", "2i", 0.2049, 0.96, 0.1508], ["Sb", "2i", 0.3083, 0.0334, 0.8532], ["Sb", "2i", 0.3606, 0.168, 0.473], ["Sb", "2i", 0.3928, 0.6721, 0.0293], ["Sb", "2i", 0.4448, 0.5336, 0.6462], ["Se", "2i", 0.0186, 0.1958, 0.7832], ["Se", "2i", 0.0961, 0.8691, 0.944], ["Se", "2i", 0.2711, 0.3048, 0.2863], ["S", "2i", 0.0633, 0.0613, 0.3783], ["S", "2i", 0.1461, 0.3757, 0.5458], ["S", "2i", 0.187, 0.5591, 0.1204], ["S", "2i", 0.2284, 0.6893, 0.7044], ["S", "2i", 0.3143, 0.4431, 0.8739], ["S", "2i", 0.3492, 0.6203, 0.4515], ["S", "2i", 0.3983, 0.1231, 0.0468], ["S", "2i", 0.4345, 0.9414, 0.6212], ["S", "2i", 0.4776, 0.8063, 0.2051]], "relaxed_in": "r²SCAN+rVV10", "starting_structure": "an ordered model of a disordered alloy, made by putting other elements into a structure from the Materials Project or the Crystallography Open Database and relaxing it with the learned potential PET-OMat"}, "values": {"host_band_gap_eV": 1.68, "stable_charges": [4, 2, 0, -2], "further_charges_may_be_stable": true, "transition_levels": [{"charges": "+4/+2", "above_valence_band_eV": 0.38, "below_conduction_band_eV": 1.3}, {"charges": "+2/0", "above_valence_band_eV": 0.63, "below_conduction_band_eV": 1.05}, {"charges": "0/-2", "above_valence_band_eV": 1.37, "below_conduction_band_eV": 0.31}]}, "ground_state": {"method": "r²SCAN+rVV10", "program": "our DFT code", "energy_above_hull_meV_per_atom": 4, "magnetic_order": "none"}, "notes_on_the_results": {"notes": ["VASP then ran HSE06 on eight of the defect's structures and on the perfect cell, with the atoms held. Those are the states that were stable in r²SCAN or might become so, and the hybrid hasn't tested any other charge. The valence-band top is the perfect cell's highest level, moved by r²SCAN's step from its k-point to the true top, and the gap of 1.7 eV is HSE06's by our DFT code. These values leave out spin–orbit coupling, which narrows the ground state's gap by 0.04 eV.", "As the Fermi level rises through the gap, the defect's charge goes from +4 to +2, then 0, then −2. (+4/+2) lies 0.38 eV above the valence-band top and 1.30 eV below the conduction-band bottom. It takes more than one electron at once, but there the charge +3 lies 0.10 eV higher, so near that a negative U isn't shown. (+2/0) lies 0.63 eV above the valence-band top and 1.05 eV below the conduction-band bottom. It takes more than one electron at once (negative U), and there the charge +1 lies 0.29 eV higher. (0/−2) lies 1.37 eV above the valence-band top and 0.31 eV below the conduction-band bottom. It takes more than one electron at once (negative U), and there the charge −1 lies 0.52 eV higher.", "Counting from the valence-band top, the study from r²SCAN+rVV10's energies, in the same gap, has (+4/+2) at 0.40 eV; (+2/0) at 0.67 eV; (0/−2) at 1.29 eV.", "At a charge of −2, it has 3 Sb at 2.61 to 2.85 Å, 1 S at 2.89 Å and 2 Se at 2.94 Å. At a charge of 0, it has 1 S at 2.21 Å and 1 Sb at 2.60 Å, and one S atom has moved 1.2 Å away from it. At a charge of +2, it has 1 S at 2.21 Å and 1 Se at 2.40 Å. At a charge of +4, it has 1 S at 2.19 Å and 1 Se at 2.60 Å, and one Se atom has moved 0.9 Å away from it."]}, "run_times": {"this_property": ["Our DFT code, r²SCAN single point, 2 runs (40 atoms): 12 s (12 k-points) and 31 s (45 k-points) on 16 vCPUs (AMD EPYC).", "Our DFT code, r²SCAN single point with band energies, 6 runs (40 atoms): from 18 s (12 k-points, bands at 15 k-points) to 62 s (12 k-points, bands at 69 k-points) on 16 vCPUs (AMD EPYC), summing to 3.8 min.", "Our DFT code, HSE06 single point with band energies (40 atoms, 6 k-points, bands at 5 k-points): 7.8 min on 32 vCPUs (AMD EPYC).", "Our DFT code, r²SCAN DFPT Γ-point phonons, permittivity and Born charges with their ground state (40 atoms, 24 k-points, further k-points of its own for the field's response): 13 min on 16 vCPUs (AMD EPYC).", "Our DFT code, r²SCAN DFPT Γ-point phonons with their ground state (40 atoms, 90 k-points): 33 min on 16 vCPUs (AMD EPYC).", "pydefect, finite-size charge corrections, 47 runs: 2 to 18 s each on 4 vCPUs (AMD EPYC), summing to 3.6 min.", "Its runs, timed or not, include those on the perfect crystal, and the semilocal search for the defect's structures."]}}